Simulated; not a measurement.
{"formula": "Gd3Ir", "space_group": "Pnma", "property": "relaxed structure and formation energy", "method": {"name": "r²SCAN", "program": "dft", "known_error": "On alloys and other crystals with few anions or none in our tests, it missed measured formation enthalpies by 0.05 eV per atom and volumes by 1.5% on average. Its competing phases and elements may have used any of our builds. Put on one zero, their energies agreed within 0.13 meV per atom in nine of ten, but about one magnetic run in fifty ended in another state."}, "notes": ["A learned potential took the relaxation's first steps, and DFT finished it. No distortion of lower symmetry was looked for, except any that an order of spins or orbitals brings, so the crystal may be unstable against one.", "The values with spin–orbit coupling rest on a further run, with no atom moved and the spins started along c. All the others leave it out.", "The hull is built from a list of measured and predicted phases of these elements, in the same method. Most of those were relaxed by a learned potential and then loosely by DFT, which in a few left the potential's cell as it was.", "In our tests the cohesive energies of 22 transition metals missed by 0.4 eV per atom on average, and a compound carries its elements' errors in proportion.", "The states at the Fermi level are averaged over about 0.1 eV.", "A label such as Gd1 counts that element's sites, in the structure's order.", "The formation energy is relative to ferromagnetic hcp Gd and fcc Ir.", "Our list of phases has no other structure of this formula, so none was compared.", "r²SCAN can choose the wrong magnetic order in a metal."], "structure": {"cell": {"a": 7.152, "b": 9.761, "c": 6.417}, "sites": [["Gd", "4c", 0.043, 0.25, 0.1503], ["Gd", "8d", 0.1721, 0.0668, 0.6743], ["Ir", "4c", 0.3803, 0.25, 0.9401]], "relaxed_in": "r²SCAN", "before_relaxation": {"source": "a calculated one from the Open Quantum Materials Database", "space_group": "Pnma", "cell": {"a": 7.248, "b": 9.477, "c": 6.395}, "sites": [["Gd", "4c", 0.0354, 0.25, 0.1365], ["Gd", "8d", 0.177, 0.0636, 0.6721], ["Ir", "4c", 0.3823, 0.25, 0.9475]]}}, "values": {"formation_energy_eV_per_atom": -0.536, "energy_above_hull_meV_per_atom": 5, "cohesive_energy_eV_per_atom": 5.33, "band_gap_eV": 0.0, "states_at_fermi_level_per_eV_per_atom": 0.75, "unenhanced_sommerfeld_coefficient_mJ_per_K2_per_mol_of_atoms": 1.78, "density_g_per_cm3": 9.84, "volume_Å3_per_atom": 28.0, "magnetic_order": "ferromagnetic", "kind_of_order_is_decided_in_this_method": true, "net_moment_μB_per_formula_unit": 23.01, "formation_energy_with_spin_orbit_eV_per_atom": -0.528, "band_gap_with_spin_orbit_eV": 0.0, "states_at_fermi_level_with_spin_orbit_per_eV_per_atom": 0.81, "dimensions_of_bonding": 3, "is_polar": false, "nearest_neighbours_Å": {"Gd–Ir": 2.76}, "neighbours": {"Gd1": "2 Ir at 2.76 and 2.87 Å (143° apart) and 12 Gd at 3.63 to 3.92 Å", "Gd2": "3 Ir (1 at 2.84, 1 at 2.89 and 1 at 3.46 Å, the nearest two 98° apart) and 11 Gd at 3.57 to 3.92 Å", "Ir": "8 Gd (6 at 2.76 to 2.89 and 2 at 3.46 Å)"}, "lowest_mixture_of_other_formulas": [{"formula": "Gd5Ir2", "space_group": "C2/c", "share_of_atoms": 0.875, "formation_energy_eV_per_atom": -0.618, "structure_is_by_analogy": true}, {"formula": "Gd", "share_of_atoms": 0.125}], "energy_above_that_mixture_meV_per_atom": 5}, "notes_on_the_results": {"notes": ["The relaxed crystal is itself among the listed phases, one built by analogy with a form of Sm₃Ir."]}, "run_times": {"relaxation_and_ground_state": ["r²SCAN single point, 3 runs (16 atoms, spin-polarised): from 28 s (24 k-points) to 13 min (200 k-points) on 4 vCPUs (AMD EPYC), summing to 14 min.", "r²SCAN single point, 12 runs (spin-polarised): from 20 s (16 atoms, 96 k-points, light settings) to 93 s (16 atoms, 200 k-points) on 16 vCPUs, summing to 7.8 min.", "r²SCAN relaxation (16 atoms, 96 k-points, spin-polarised, 6 steps): 6 s on one H100 GPU.", "r²SCAN relaxation, 2 runs (16 atoms, spin-polarised, 6 steps): 59 s (96 k-points) and 1.8 min (90 k-points) on 16 vCPUs (AMD EPYC).", "r²SCAN single point with band energies (16 atoms, 200 k-points, bands at 116 k-points, spin-polarised): 3.5 min on 4 vCPUs (AMD EPYC 9R45).", "r²SCAN single point with density of states (16 atoms, 54 k-points, 432-point k-mesh for the density of states, spin-polarised): 93 s on 4 vCPUs (Intel Xeon 6975P-C).", "r²SCAN+SOC single point with density of states (16 atoms, 54 k-points, 432-point k-mesh for the density of states): 2.8 min on 16 vCPUs (AMD EPYC).", "Together these used 4.8 vCPU-hours and 6 s of an H100."]}}